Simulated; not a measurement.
{"formula": "La2RuIn3", "space_group": "P6_3/mmc", "property": "Bader charges", "method": {"name": "r²SCAN, with Bader's analysis of the density", "program": "our DFT code", "known_error": "In our tests on over 100 crystals, our DFT code's and VASP's mean charges of an element differed by 0.01 e in the median, and by about 0.3 e at most, in perchlorates, where our DFT code's match a calculation with all the electrons."}, "notes": ["A Bader charge is not an oxidation state: in a salt it's usually smaller, and in an alloy it also counts how the atoms share the space.", "Our own script averages the atoms' charges, and gives any maximum of the density on a bond between two like atoms of a non-metal or metalloid to those atoms.", "Electrons between the atoms, as in an electride, count as an atom's unless the density has a maximum there."], "structure": {"cell": {"a": 5.996, "c": 9.415}, "sites": [["La", "4f", "1/3", "2/3", 0.0504], ["Ru", "2a", 0, 0, 0], ["In", "6h", 0.8376, 0.6752, 0.25]], "relaxed_in": "r²SCAN", "starting_structure": "a calculated one from the Alexandria database"}, "values": {"mean_charges_e": {"La": 1.26, "Ru": -1.09, "In": -0.48}, "mean_basin_volumes_Å3": {"La": 24.0, "Ru": 25.1, "In": 24.5}}, "ground_state": {"method": "r²SCAN", "program": "our DFT code", "energy_above_hull_meV_per_atom": 66, "magnetic_order": "none"}, "run_times": {"this_property": ["Our DFT code, r²SCAN single point with Bader charges (12 atoms, 486 k-points): 48 s on 4 vCPUs (Intel Xeon)."]}}